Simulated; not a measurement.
{"formula": "MoRh", "space_group": "Pmma", "property": "phonon spectrum", "method": {"name": "harmonic phonons by finite displacements in r²SCAN", "program": "The DFT code for the forces and phonopy 4.13 for the interpolation, with our own scripts for the force constants and sums", "known_error": "In our tests on crystals that r²SCAN makes metals without moments, the entropy at 298 K was typically 2% from the measured one and at worst 13% too low (13 crystals), the highest optical frequency at Γ, without any longitudinal shift, typically 4% and at worst 14% (14), and the zone's boundary wasn't tested."}, "notes": ["The force constants are from frozen waves at 12 distinct wavevectors, on a superlattice that is at least 8 Å across.", "The electrons are smeared by 0.15 eV, which weakens any anomaly that comes from the Fermi surface.", "On a superlattice under 10 Å across the displacements may be off by 5% or more, since it has few of the long waves on which they rest.", "The sums over the modes are given whether or not the crystal survives to each temperature, and leave out anharmonicity, thermal expansion and the electrons' part.", "The k-points can move a metal's low modes far: in our tests a denser mesh raised one by half in one metal, and made a large imaginary one real in another.", "An instability that the Fermi surface causes between the calculated wavevectors could be missed, as could a weak one to a uniform strain.", "The Debye temperature is that of a Debye spectrum with the same mean frequency, and can lie far from the usual one, which rests on the sound waves.", "The dispersion's lines are in the reciprocal axes of the conventional cell, and run from Γ up to the wave that doubles the primitive cell. A point with * is interpolated, which is least sure for the lowest branches, and can make a real mode imaginary. On a superlattice under 10 Å across, a low mode with * can be off by half or more, as one was in our test of HfVGe.", "Wavevectors q are in the reciprocal axes of the conventional cell."], "values": {"has_imaginary_modes": false, "highest_frequency_cm-1": 254, "optical_frequencies_at_gamma_cm-1": [48, 123, 142, 177, 190, 194, 214, 217, 218], "frequencies_at_zone_boundary_cm-1": {"q = (0, 0, 1/2)": [44, 102, 104, 111, 159, 165, 167, 171, 180, 227, 228, 229], "q = (1/2, 0, 0)": [102, 102, 118, 118, 151, 151, 156, 156, 206, 206, 241, 241], "q = (0, 1/2, 1/2)": [108, 145, 149, 149, 178, 185, 187, 188, 203, 215, 240, 247], "q = (1/2, 1/2, 1/2)": [132, 132, 145, 145, 154, 154, 162, 162, 206, 206, 247, 247], "q = (1/2, 1/2, 0)": [132, 132, 139, 139, 173, 173, 189, 189, 209, 209, 243, 243], "q = (1/2, 0, 1/2)": [141, 141, 142, 142, 145, 145, 157, 157, 210, 210, 254, 254], "q = (0, 1/2, 0)": [155, 156, 162, 165, 191, 193, 196, 199, 202, 214, 241, 246]}, "dispersion_cm-1": {"(ζ, 0, 0)": {"ζ = 0": [0, 0, 0, 48, 123, 142, 177, 190, 194, 213, 217, 218], "ζ = 1/8*": [24, 30, 68, 77, 124, 141, 176, 183, 190, 210, 223, 225], "ζ = 1/4*": [56, 57, 116, 124, 127, 141, 167, 171, 180, 210, 230, 235], "ζ = 3/8*": [82, 88, 116, 139, 146, 147, 156, 164, 184, 214, 235, 242], "ζ = 1/2": [102, 102, 118, 118, 151, 151, 156, 156, 206, 206, 241, 241]}, "(0, ζ, 0)": {"ζ = 0": [0, 0, 0, 48, 123, 142, 177, 190, 194, 213, 217, 218], "ζ = 1/8*": [51, 53, 83, 99, 147, 165, 177, 190, 201, 209, 216, 221], "ζ = 1/4": [97, 99, 138, 169, 180, 181, 193, 197, 200, 208, 218, 224], "ζ = 3/8*": [134, 134, 170, 180, 185, 192, 195, 196, 207, 212, 230, 238], "ζ = 1/2": [155, 156, 162, 165, 191, 193, 196, 199, 202, 214, 241, 246]}, "(0, 0, ζ)": {"ζ = 0": [0, 0, 0, 48, 123, 142, 177, 190, 194, 213, 217, 218], "ζ = 1/8*": [13, 31, 56, 60, 123, 143, 177, 190, 193, 216, 217, 221], "ζ = 1/4*": [29, 60, 82, 107, 122, 147, 174, 181, 196, 219, 222, 225], "ζ = 3/8*": [40, 85, 102, 116, 147, 154, 171, 171, 192, 224, 226, 229], "ζ = 1/2": [44, 102, 104, 111, 159, 165, 167, 171, 180, 227, 228, 229]}}, "density_of_states": {"bin_width_cm-1": 20, "percent_of_modes": [0, 0, 1, 1, 2, 4, 12, 17, 15, 16, 15, 12, 5]}, "mean_frequency_cm-1": 176, "mean_frequency_by_element_cm-1": {"Mo": 171, "Rh": 181}, "debye_temperature_of_the_mean_frequency_K": 337, "widest_gap_cm-1": 0, "zero_point_energy_meV_per_atom": 32.7, "vibrational_free_energy_meV_per_atom": {"50 K": 32, "100 K": 30, "200 K": 14, "298 K": -13, "600 K": -138, "1000 K": -364}, "vibrational_entropy_J_per_K_mol_atoms": {"50 K": 1.6, "100 K": 8.5, "200 K": 21.6, "298 K": 30.7, "600 K": 47.5, "1000 K": 60.2}, "isochoric_heat_capacity_J_per_K_mol_atoms": {"50 K": 5.0, "100 K": 15.1, "200 K": 21.8, "298 K": 23.4, "600 K": 24.6, "1000 K": 24.8}, "isochoric_specific_heat_at_298_K_J_per_g_K": 0.236, "mean_on_site_force_constant_N_per_m": {"Mo": 173, "Rh": 209}, "rms_displacement_along_one_axis_at_298_K_Å": {"Mo": 0.059, "Rh": 0.055}, "rms_displacement_along_one_axis_at_0_K_Å": {"Mo": 0.033, "Rh": 0.031}, "rms_displacement_by_axis_at_298_K_Å": {"Mo": {"a": 0.064, "b": 0.058, "c": 0.055}, "Rh": {"a": 0.057, "b": 0.051, "c": 0.056}}}, "structure": {"cell": {"a": 4.406, "b": 2.734, "c": 4.807}, "sites": [["Mo", "2e", 0.25, 0, 0.1709], ["Rh", "2f", 0.25, 0.5, 0.6738]], "relaxed_in": "r²SCAN", "starting_structure": "a calculated one from the Materials Project"}, "ground_state": {"method": "r²SCAN", "program": "dft", "energy_above_hull_meV_per_atom": 0, "magnetic_order": "none"}, "notes_on_the_results": {"notes": ["The zone's boundary is listed only where a wave doubles the cell. The softest mode there has 73% of its kinetic energy on Mo and 27% on Rh, and moves the atoms mostly along a. Mo moves furthest.", "The spectrum has no gap wider than 6 cm⁻¹."]}, "run_times": {"this_property": ["r²SCAN single point (4 atoms, 2,304 k-points): 17 s on 4 vCPUs (Intel Xeon).", "r²SCAN single point, 29 runs: from 12 s (4 atoms, 2,304 k-points) to 1.8 min (16 atoms, 576 k-points) on 16 vCPUs, summing to 21 min.", "phonopy, phonon spectrum and thermal properties from given force constants (4 atoms): 2 s on 4 vCPUs (AMD EPYC).", "phonopy, phonon density of states from given force constants (4 atoms): 2 s on 4 vCPUs (AMD EPYC).", "phonopy, phonon dispersion from given force constants (4 atoms): 1 s on 4 vCPUs (AMD EPYC).", "Together these used 5.5 vCPU-hours."]}}